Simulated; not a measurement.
{"formula": "SrAg5F8", "space_group": "I-4m2", "property": "band gap", "method": {"name": "HSE06, without phonons or spin–orbit coupling", "program": "dft", "known_error": "We have no test on such magnets, and in our tests on 44 magnetic insulators of 3d metals HSE06 missed the measured gap by 0.7 eV on average."}, "notes": ["Whether the gap is direct is judged in the zone of the magnetic cell, which is twice as large as the crystal's primitive cell and folds its bands.", "The remaining notes are on the crystal's structure and ground state.", "r²SCAN can choose the wrong magnetic order, or give one to a crystal that really has none."], "caution": "The crystal's structure or ground state is in some doubt; see the notes after the results.", "values": {"band_gap_eV": 0.96, "gap_type": "indirect", "least_direct_gap_eV": 1.02, "sizes_of_the_largest_moments_within_atomic_spheres_μB": {"Ag": 0.55}}, "structure": {"cell": {"a": 7.262, "c": 7.909}, "sites": [["Ag", "2a", 0, 0, 0], ["Ag", "8i", 0.2609, 0, 0.3591], ["Sr", "2c", 0, 0.5, 0.25], ["F", "8i", 0.1857, 0, 0.6694], ["F", "8i", 0.2999, 0, 0.0279]], "relaxed_in": "r²SCAN", "starting_structure": "a calculated one from the Alexandria database"}, "ground_state": {"method": "r²SCAN", "program": "dft", "energy_above_hull_meV_per_atom": 42, "band_gap_eV": 0.12, "magnetic_order": "antiferromagnetic"}, "notes_on_the_results": {"notes": ["The remaining notes are on the crystal's structure and ground state.", "Another structure of this formula, one from Alexandria in space group I-4, lies 10 meV per atom below the crystal."]}, "run_times": {"this_property": ["HSE06 single point with band energies, 3 runs (28 atoms, 18 k-points, spin-polarised): from 1.9 min (bands at 4 k-points) to 3.6 min (bands at 8 k-points) on 16 vCPUs (AMD EPYC), summing to 7.8 min.", "PBEsol+U single point, 2 runs (28 atoms, 8 k-points, spin-polarised): 15 to 21 s each on 4 vCPUs (AMD EPYC).", "PBEsol+U search for the lowest filling of the orbitals (28 atoms, 8 k-points, spin-polarised, light settings): 23 s on 4 vCPUs (AMD EPYC).", "Together these used 2.1 vCPU-hours."]}}